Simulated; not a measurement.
{"formula": "CaIn3Sn", "space_group": "Cmcm", "property": "plasma frequency and Fermi velocity", "method": {"name": "r²SCAN", "program": "The DFT code and BoltzTraP2 26.3.1", "known_error": "In our tests on 28 metals, its plasma frequencies missed the measured ones by 13% in the median and were mostly too high, most of all in the magnets Fe and FeSn, at 1.7 and 2.6 times the measured."}, "notes": ["BoltzTraP2 interpolated the bands from 6538 irreducible k-points. The sums over the Fermi surface are at 300 K, without spin–orbit coupling. The plasma frequency is Drude's, unscreened. All electrons are taken to have one mean free path λ, which isn't calculated. Correlations that make electrons heavier are left out.", "The remaining notes are on the crystal's structure and ground state.", "r²SCAN puts grey tin, the reference for Sn, about 0.1 eV per atom too far below white tin, the metal (against the real difference in Mehl et al., arXiv:2010.07168). So a metal's formation energy can be about 0.1 eV too high for each Sn atom, as our fit to measured intermetallics also finds, with a wide scatter. That changes its energy above the hull only where elemental Sn is a competing phase."], "structure": {"cell": {"a": 4.757, "b": 16.581, "c": 6.89}, "sites": [["Ca", "4c", 0, 0.214, 0.25], ["In", "4c", 0, 0.0167, 0.25], ["In", "8f", 0, 0.4038, 0.5127], ["Sn", "4c", 0, 0.8425, 0.25]], "relaxed_in": "r²SCAN", "starting_structure": "a calculated one from the Alexandria database"}, "values": {"plasma_frequency_eV": 4.58, "rms_fermi_velocity_1e5_m_per_s": 7.64, "resistivity_times_mean_free_path_1e-16_ohm_m2": 19.6, "lowest_plasma_frequency_eV": 3.17, "highest_plasma_frequency_eV": 5.3, "resistivity_times_mean_free_path_along_best_axis_1e-16_ohm_m2": 15.8, "resistivity_times_mean_free_path_along_worst_axis_1e-16_ohm_m2": 33.8}, "ground_state": {"method": "r²SCAN", "program": "dft", "energy_above_hull_meV_per_atom": 52, "magnetic_order": "none"}, "notes_on_the_results": {"notes": ["The plasma frequency is 5.30 eV along a, 4.99 along c and 3.17 along b, with a root mean square of 4.58. On their own k-mesh, these sums have 0.37 states per eV and atom at the Fermi level.", "The resistivity times λ is 15.8 × 10⁻¹⁶ Ω m² along a, 16.7 along c and 33.8 along b, with a harmonic mean of 19.6.", "The remaining notes are on the crystal's structure and ground state.", "The crystal's relaxation began in space group Cmc2_1 with 10 atoms in the primitive cell, and ended within 0.03 Å of the higher symmetry of space group Cmcm."]}, "run_times": {"this_property": ["r²SCAN single point with band energies, 13 runs (10 atoms, 162 k-points): from 12 s (bands at 136 k-points) to 1.7 min (bands at 2,179 k-points) on 16 vCPUs (AMD EPYC), summing to 10 min.", "BoltzTraP2, band interpolation and Boltzmann transport, 5 runs (10 atoms, 6 bands): from 6 s (70 irreducible k-points) to 31 s (2,423 irreducible k-points) on 4 vCPUs (Intel Xeon), summing to 63 s.", "BoltzTraP2, band interpolation and Boltzmann transport (10 atoms, 6 bands, 6,538 irreducible k-points): 2.4 min on 32 vCPUs (Intel Xeon).", "Together these used 4.1 vCPU-hours."]}}